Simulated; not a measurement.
{"subject": "A step of wet etching: the Sc–N bond of Sc(OH)₂(H₂O)–NHSc(OH)₂(H₂O), attacked in water by HCl, with 3 further water molecules", "context": "The cluster is a free molecule that stands for one site of ScN, with no lattice to hold it. A metal starts with at most four neighbours here, fewer than it has in many solids, and so may react far more easily than its film. Its levels include its uptake of water, which is taken to be fast, so they aren't like for like with a nonmetal's. It can take up only the case's own few waters, which it shares with any second metal, so it may still have too few. The etchant is met in hydrochloric acid and the SC-2 clean. Clusters and etchants are crossed systematically, so this needn't be a workable etch, and one step's rate isn't a film's etch rate.", "cluster_smiles": "[OH][Sc]([OH])(<-[OH2])[NH:2][Sc:1]([OH])([OH])<-[OH2]", "etchant_smiles": "[ClH:3]", "numbered_atoms": "1 is the centre, 2 leaves it, and 3 or an atom like it attacks. Protons on N, O, S and halogens are free to move, so the names are of the starting forms.", "total_charge": 0, "method": {"search": "A learned potential (OrbMol-v2), with a correction for the solvent that we fitted to DFT, searched at random for the complexes, intermediates and saddles, with protons passing directly or by way of the other molecules. It kept only paths on which the named etchant breaks the named bond, though a water may bind the centre too, and which leave the cluster's other bonds whole. So an attack by another of the molecules, on another bond or on a capping group may be faster. It also left out structures with a further bridge to a metal, which can be much lower. Most of that search ran on a quicker network that we taught to copy the potential, which then refined the lowest. A second search tried more of the waters on each metal, and other ways of sharing them and their protons, at the minima and saddles of the likelier paths, and a third did so again at those that then seemed to decide the barrier. DFT converged those that seemed clearly lower, and ωB97M-V chose among them. B3LYP-D4 binds each of a metal's ligands about 10 kJ/mol more weakly than ωB97M-V. That, and its liking for H₃O⁺, were then allowed for in choosing those forms, the paths and the side wells. All structures are closed shells, so no path by way of radicals, or of the solid's own electrons and holes, was searched.", "structures_and_vibrations": "B3LYP-D4 in PySCF, in a C-PCM continuum of water with SMD's radii (but at least 2 Å for metals), then converged the lowest candidates, followed each saddle downhill to both its ends by relaxations in short steps, and gave the vibrations, by differences of its forces. Its basis is def2-SVP on H to F, and def2-TZVP on heavier atoms without the main groups' f functions, with diffuse functions on N, chalcogens and halogens. Every structure, vibration and energy here is from DFT or beyond. ", "energies": "Final energies are single points by PySCF, in the def2-TZVPD basis with density fitting, in SMD's continuum of water at 25 °C, with SMD18's radii for Br and I and at least 2 Å for each metal. Elements past Kr have def2's scalar-relativistic core potentials, and there is no other relativity, no spin–orbit coupling and no counterpoise correction. The second continuum is C-PCM, with 1.2 times the van der Waals radii (1.32 Å for H, and at least 2.4 Å for metals) and no surface tensions. The values in a vacuum are on the same structures. There most ions with two or more negative charges don't bind their last electrons, which only the basis holds in. CCSD(T) is a composite estimate of its basis limit in a vacuum, with ωB97M-V's solvation energy added: Hartree–Fock in quadruple zeta, MP2's correlation extrapolated from triple and quadruple zeta (both by PySCF), and Psi4's DLPNO-CCSD(T) less its local MP2 in triple zeta, with its normal cut-offs, but for a tight one on pairs and looser ones on triples. The bases are jun-cc-pV(n+d)Z for H, B to F and Al to Cl, cc-pwCVnZ for the d block, and aug-cc-pwCVnZ less its highest diffuse shell for the heavier p block, with core potentials from Cu on. The d block's outer cores and the heavier p block's d shells are correlated, and other cores are frozen. On 14 small reactions of ours, the local approximation was 0.014 eV (0.6% of their mean size) from canonical CCSD(T) on average, and at most 0.04 eV (3%), and bound every complex a little too weakly.", "charges_and_bond_orders": "Charges, Wiberg's bond orders (both in intrinsic atomic orbitals) and frontier levels are ωB97M-V's in SMD. Atoms are numbered by their lines in that point's own structure, and angles are in degrees.", "free_energies": "A free energy adds to each method's energy the zero-point and thermal terms of a rigid rotor and harmonic oscillator, with Grimme's free-rotor entropy for soft modes, at 1 mol/L. Each state is the lowest arrangement that was found for it, with no symmetry number or entropy of conformers, so values are for one bond. Changes of conformer and of hydrogen bonds, the moves of protons away from an intermediate's centre or within the reactants' and products' complexes, and a metal's uptake of water are all taken to be fast.", "barriers_and_rates": "The barrier is the largest rise in free energy along the path, from the separate reactants, their complex, or any intermediate that is reached before that rise's top. B3LYP-D4, with estimated thermal terms, judges which minima off the path are so reached. But where such a minimum seemed deep enough to raise the barrier, and its way in lay within about 30 kJ/mol of that top, ωB97M-V at 25 °C settles it for all methods. Every method's barrier is along the path that is lowest by ωB97M-V, which needn't be its own lowest. Rates are Eyring's, with no tunnelling or recrossing. The continuum is that of pure water at 25 °C at every temperature, which is a rough stand-in for a hot or concentrated bath, and its own entropy is counted in the energy. Bringing molecules together costs a gas's entropy here, so a barrier from the separate reactants probably grows too fast with temperature, by roughly 15 kJ/mol in 100 K, and these rates give no reliable activation energy."}, "known_errors": "These calculations missed their check against measurements, in every method. On 31 measured rates of molecules in water, ωB97M-V's barriers are 13 kJ/mol (17%) off on average, which is over a hundredfold in rate. It orders 49 of 53 clearly different pairs of molecules' rates rightly, but its differences are about as far off as the measured ones are large. Against 19 etch rates of Si, Ge and their compounds, each taken as one site's barrier, it's 27 kJ/mol (30%) off, and orders only 16 of 21 clear pairs rightly, so it doesn't predict selectivities. Its 22 activation energies are 30 kJ/mol (51%) too low on average. No molecule tested an oxidation, fluoride's attack on Si, or any bond of Si or Ge but Si–O, and nothing tested HfO₂, ZrO₂, a low-k film or any III–V compound but AlN. For metals, ωB97M-V's barriers are 15 kJ/mol (29%) too low on average for eight exchanges on dissolved Al and Ga. Against nine etch rates of metals' oxides they are 44 (54%) too low, and order only 8 of 14 clear pairs rightly. In our own tests, three new searches in place of the one, with an earlier and less thorough way of following them up, moved 102 barriers by 4 kJ/mol (6%) on average, 13 of them by over 10, and by at most 26. Converging and vibrating the structures again in a triple-zeta basis on every atom moved 21 smaller cases' barriers by 1.2 kJ/mol (1.4%) on average, and by at most 4. The forces leave out the grid's response. Adding it, on a finer grid, moved 34 structures' free energies by 0.3 kJ/mol on average (0.4% of a typical barrier), and by at most 3.", "separate_reactants": {"about": "The zero of every level is the cluster alone at 1 mol/L, and the etchant together with its waters at 1 mol/L, each in the continuum. That leaves out the coming together of Cl⁻ and H₃O⁺ from a dilute bath, whose free energy is +22 kJ/mol by ωB97M-V at 1 mol/L, from three waters round each. The cluster's form has NH₂(Sc)(Sc) and OH(Sc) in place of the named form's NH(Sc)(Sc) and OH₂(Sc), since none was found that is clearly lower by ωB97M-V. Its metal has taken up no more water there, so the other levels include any that it then binds.", "cluster": {"centre": "Sc6", "centre's_charge": 1.43, "centre's_neighbours": [{"atoms": "Sc6–N5", "group": "NH₂(Sc), which leaves", "length_ang": 2.185, "bond_order": 0.46, "charge": -1.04, "hydrogen_bonds_accepted": 0}, {"atoms": "Sc6–O7", "group": "OH", "length_ang": 1.953, "bond_order": 0.78, "charge": -0.93, "hydrogen_bonds_accepted": 0, "angle_from_the_leaving_atom": 105}, {"atoms": "Sc6–O8", "group": "OH", "length_ang": 2.018, "bond_order": 0.6, "charge": -0.88, "hydrogen_bonds_accepted": 1, "angle_from_the_leaving_atom": 102}, {"atoms": "Sc6–O9", "group": "OH", "length_ang": 1.95, "bond_order": 0.81, "charge": -0.91, "hydrogen_bonds_accepted": 0, "angle_from_the_leaving_atom": 110}], "highest_filled_eV": -10.562, "lowest_empty_eV": 0.489}, "etchant_with_its_waters": {"molecules": "Cl⁻ + H₃O⁺ + 2 H₂O", "highest_filled_eV": -9.665}}, "mechanism": "binding first: the metal takes a new group, beside its waters or in place of one, and the bond breaks afterwards", "lowest_path_found": [{"point": "the reactants' complex", "molecules": "Sc₂H₁₆NO₉⁺ + Cl⁻", "free_energy_at_25_C_kJ_per_mol": {"ωB97M-V": -127.2, "PBE0-D3(BJ)": -105.4, "r²SCAN-D4": -114.8, "LC-ωPBE-D3(BJ)": -117.1, "ωB97M-V in C-PCM": -151.1}, "energy_without_thermal_terms_by_ωB97M-V_kJ_per_mol": -206.7, "centre": "Sc6", "centre's_charge": 1.34, "centre's_neighbours": [{"atoms": "Sc6–N5", "group": "NH₂(Sc), which leaves", "length_ang": 2.22, "bond_order": 0.45, "charge": -1.01, "hydrogen_bonds_accepted": 0}, {"atoms": "Sc6–O7", "group": "OH", "length_ang": 2.026, "bond_order": 0.62, "charge": -0.87, "hydrogen_bonds_accepted": 1, "angle_from_the_leaving_atom": 90}, {"atoms": "Sc6–O8", "group": "OH", "length_ang": 1.969, "bond_order": 0.79, "charge": -0.91, "hydrogen_bonds_accepted": 0, "angle_from_the_leaving_atom": 101}, {"atoms": "Sc6–O9", "group": "OH₂", "length_ang": 2.248, "bond_order": 0.29, "charge": -0.75, "hydrogen_bonds_accepted": 0, "angle_from_the_leaving_atom": 91}, {"atoms": "Sc6–O12", "group": "OH₂", "length_ang": 2.275, "bond_order": 0.28, "charge": -0.7, "hydrogen_bonds_accepted": 0, "angle_from_the_leaving_atom": 168}, {"atoms": "Sc6–O13", "group": "OH₂", "length_ang": 2.274, "bond_order": 0.28, "charge": -0.72, "hydrogen_bonds_accepted": 0, "angle_from_the_leaving_atom": 88}]}, {"point": "saddle 1", "what": "Between the two ends of its descents, Sc6–Cl10 forms.", "unstable_mode_per_cm": "84i", "that_mode_mostly_changes": ["Sc6–Cl10"], "free_energy_at_25_C_kJ_per_mol": {"ωB97M-V": -95.6, "PBE0-D3(BJ)": -67.8, "r²SCAN-D4": -81.4, "LC-ωPBE-D3(BJ)": -82.4, "ωB97M-V in C-PCM": -117.3}, "energy_without_thermal_terms_by_ωB97M-V_kJ_per_mol": -180.4, "centre": "Sc6", "centre's_charge": 1.38, "centre's_neighbours": [{"atoms": "Sc6–N5", "group": "NH₂(Sc), which leaves", "length_ang": 2.159, "bond_order": 0.5, "charge": -1.01, "hydrogen_bonds_accepted": 0}, {"atoms": "Sc6–O7", "group": "OH", "length_ang": 1.989, "bond_order": 0.74, "charge": -0.93, "hydrogen_bonds_accepted": 0, "angle_from_the_leaving_atom": 110}, {"atoms": "Sc6–O8", "group": "OH", "length_ang": 2.034, "bond_order": 0.57, "charge": -0.91, "hydrogen_bonds_accepted": 1, "angle_from_the_leaving_atom": 113}, {"atoms": "Sc6–O9", "group": "OH₂", "length_ang": 2.213, "bond_order": 0.34, "charge": -0.74, "hydrogen_bonds_accepted": 0, "angle_from_the_leaving_atom": 81}, {"atoms": "Sc6–Cl10", "group": "Cl", "length_ang": 3.199, "bond_order": 0.21, "charge": -0.71, "hydrogen_bonds_accepted": 2, "angle_from_the_leaving_atom": 74}, {"atoms": "Sc6–O12", "group": "OH₂", "length_ang": 2.262, "bond_order": 0.3, "charge": -0.71, "hydrogen_bonds_accepted": 0, "angle_from_the_leaving_atom": 130}]}, {"point": "intermediate 1", "what": "an intermediate with the bond whole, and a new group other than water on the metal", "molecules": "Sc₂H₁₆NO₉Cl", "free_energy_at_25_C_kJ_per_mol": {"ωB97M-V": -130.7, "PBE0-D3(BJ)": -98.4, "r²SCAN-D4": -113.0, "LC-ωPBE-D3(BJ)": -118.3, "ωB97M-V in C-PCM": -159.2}, "energy_without_thermal_terms_by_ωB97M-V_kJ_per_mol": -196.9, "centre": "Sc6", "centre's_charge": 1.26, "centre's_neighbours": [{"atoms": "Sc6–N5", "group": "NH₂(Sc), which leaves", "length_ang": 2.18, "bond_order": 0.5, "charge": -0.99, "hydrogen_bonds_accepted": 0}, {"atoms": "Sc6–O7", "group": "OH", "length_ang": 1.972, "bond_order": 0.78, "charge": -0.92, "hydrogen_bonds_accepted": 0, "angle_from_the_leaving_atom": 102}, {"atoms": "Sc6–O9", "group": "OH₂", "length_ang": 2.186, "bond_order": 0.34, "charge": -0.76, "hydrogen_bonds_accepted": 0, "angle_from_the_leaving_atom": 87}, {"atoms": "Sc6–Cl10", "group": "Cl", "length_ang": 2.501, "bond_order": 0.65, "charge": -0.6, "hydrogen_bonds_accepted": 0, "angle_from_the_leaving_atom": 94}, {"atoms": "Sc6–O11", "group": "OH₂", "length_ang": 2.288, "bond_order": 0.28, "charge": -0.7, "hydrogen_bonds_accepted": 0, "angle_from_the_leaving_atom": 167}, {"atoms": "Sc6–O13", "group": "OH₂", "length_ang": 2.227, "bond_order": 0.3, "charge": -0.76, "hydrogen_bonds_accepted": 0, "angle_from_the_leaving_atom": 90}]}, {"point": "saddle 2", "what": "Between the two ends of its descents, Sc6–N5 breaks and H26 moves from O12 to N5.", "unstable_mode_per_cm": "459i", "that_mode_mostly_changes": ["N5–H26", "O12–H26"], "free_energy_at_25_C_kJ_per_mol": {"ωB97M-V": -63.3, "PBE0-D3(BJ)": -43.9, "r²SCAN-D4": -65.6, "LC-ωPBE-D3(BJ)": -53.8, "ωB97M-V in C-PCM": -84.4}, "energy_without_thermal_terms_by_ωB97M-V_kJ_per_mol": -150.7, "centre": "Sc6", "centre's_charge": 1.29, "centre's_neighbours": [{"atoms": "Sc6–N5", "group": "NH₂(Sc), which leaves", "length_ang": 2.838, "bond_order": 0.12, "charge": -0.97, "hydrogen_bonds_accepted": 1}, {"atoms": "Sc6–O7", "group": "OH", "length_ang": 2.004, "bond_order": 0.64, "charge": -0.89, "hydrogen_bonds_accepted": 1, "angle_from_the_leaving_atom": 74}, {"atoms": "Sc6–O8", "group": "OH₂", "length_ang": 2.207, "bond_order": 0.33, "charge": -0.74, "hydrogen_bonds_accepted": 0, "angle_from_the_leaving_atom": 72}, {"atoms": "Sc6–O9", "group": "OH", "length_ang": 2.025, "bond_order": 0.61, "charge": -0.88, "hydrogen_bonds_accepted": 1, "angle_from_the_leaving_atom": 113}, {"atoms": "Sc6–Cl10", "group": "Cl", "length_ang": 2.429, "bond_order": 0.79, "charge": -0.53, "hydrogen_bonds_accepted": 0, "angle_from_the_leaving_atom": 150}, {"atoms": "Sc6–O12", "group": "OH₂", "length_ang": 2.211, "bond_order": 0.32, "charge": -0.8, "hydrogen_bonds_accepted": 0, "angle_from_the_leaving_atom": 59}], "other_changing_bonds": [{"atoms": "N5–H26", "length_ang": 1.454, "bond_order": 0.3}, {"atoms": "O12–H26", "length_ang": 1.104, "bond_order": 0.53}]}, {"point": "the products' complex", "molecules": "ScH₈O₅Cl + ScH₈NO₄", "free_energy_at_25_C_kJ_per_mol": {"ωB97M-V": -186.8, "PBE0-D3(BJ)": -162.5, "r²SCAN-D4": -176.3, "LC-ωPBE-D3(BJ)": -178.9, "ωB97M-V in C-PCM": -221.3}, "energy_without_thermal_terms_by_ωB97M-V_kJ_per_mol": -255.9, "centre": "Sc6", "centre's_charge": 1.24, "centre's_neighbours": [{"atoms": "Sc6–N5", "group": "NH₃(Sc), which leaves", "length_ang": 6.28, "bond_order": 0, "charge": -0.81, "hydrogen_bonds_accepted": 0}, {"atoms": "Sc6–O4", "group": "OH₂", "length_ang": 2.189, "bond_order": 0.34, "charge": -0.73, "hydrogen_bonds_accepted": 0}, {"atoms": "Sc6–O8", "group": "OH", "length_ang": 2.021, "bond_order": 0.62, "charge": -0.86, "hydrogen_bonds_accepted": 1}, {"atoms": "Sc6–O9", "group": "OH", "length_ang": 1.977, "bond_order": 0.76, "charge": -0.93, "hydrogen_bonds_accepted": 0}, {"atoms": "Sc6–Cl10", "group": "Cl", "length_ang": 2.504, "bond_order": 0.65, "charge": -0.6, "hydrogen_bonds_accepted": 0}, {"atoms": "Sc6–O12", "group": "OH₂", "length_ang": 2.296, "bond_order": 0.26, "charge": -0.71, "hydrogen_bonds_accepted": 0}, {"atoms": "Sc6–O13", "group": "OH₂", "length_ang": 2.232, "bond_order": 0.3, "charge": -0.75, "hydrogen_bonds_accepted": 0}]}], "barrier": {"at_25_C_kJ_per_mol": {"ωB97M-V": 67.3, "PBE0-D3(BJ)": 61.5, "r²SCAN-D4": 49.3, "LC-ωPBE-D3(BJ)": 64.5, "ωB97M-V in C-PCM": 74.9}, "range_over_the_methods_kJ_per_mol": 25.6, "that_range_as_percent_of_ωB97M-V's_barrier": 38, "by_ωB97M-V_it_runs": "from intermediate 1 to saddle 2", "its_parts_by_ωB97M-V_kJ_per_mol": {"energy_in_a_vacuum": 22.0, "the_continuum": 24.2, "zero_point_energy": 7.5, "thermal_enthalpy": -11.5, "minus_T_times_entropy": 25.2}, "the_same_rise_by_the_structures'_B3LYP-D4_kJ_per_mol": 60.1}, "rates": [{"celsius": 25, "barrier_by_ωB97M-V_kJ_per_mol": 67.3, "log10_of_the_rate_per_second_with_1_mol_per_L_of_etchant_with_its_parts_together": {"ωB97M-V": 1.0, "PBE0-D3(BJ)": 2.0, "r²SCAN-D4": 4.2, "LC-ωPBE-D3(BJ)": 1.5, "ωB97M-V in C-PCM": -0.3}}, {"celsius": 80, "barrier_by_ωB97M-V_kJ_per_mol": 71.5, "log10_of_the_rate_per_second_with_1_mol_per_L_of_etchant_with_its_parts_together": {"ωB97M-V": 2.3, "PBE0-D3(BJ)": 3.4, "r²SCAN-D4": 5.2, "LC-ωPBE-D3(BJ)": 2.7, "ωB97M-V in C-PCM": 1.2}}], "net_reaction": {"about": "That bond's reaction with the neutral reagent, between separate molecules in the continuum with no explicit water, each at 1 mol/L but for water, which is pure. The form of [OH][Sc]([OH])(<-[OH2])[NH][Sc]([OH])([OH])<-[OH2] that is used has NH₂(Sc)(Sc) and OH(Sc) in place of the named form's NH(Sc)(Sc) and OH₂(Sc), since none was found that is clearly lower by ωB97M-V. The form of [NH2][Sc]([OH])([OH])<-[OH2] that is used has NH₃(Sc) and OH(Sc) in place of the named form's NH₂(Sc) and OH₂(Sc), since none was found that is clearly lower by ωB97M-V. Against eight measured equilibria, ωB97M-V's net reactions are 28 kJ/mol (109%) too favourable for the four in which HF replaces a borate's OH, and 6 (47%) off on average for the rest.", "smiles": "Cl + [OH][Sc]([OH])(<-[OH2])[NH][Sc]([OH])([OH])<-[OH2] >> [NH2][Sc]([OH])([OH])<-[OH2] + [OH][Sc]([OH])(<-[OH2])[Cl]", "free_energy_at_25_C_kJ_per_mol": {"ωB97M-V": -118.3, "PBE0-D3(BJ)": -113.9, "r²SCAN-D4": -116.6, "LC-ωPBE-D3(BJ)": -114.2, "CCSD(T)": -119.0, "ωB97M-V in C-PCM": -115.3}, "energy_without_thermal_terms_by_ωB97M-V_kJ_per_mol": -111.0}, "starts_in_the_search": 10797, "series": ["M(OH)₂(H₂O)–NHM(OH)₂(H₂O), in which what changes is the element M", "Sc(OH)₂(H₂O)–NHSc(OH)₂(H₂O) with each etchant"], "structures_ang": {"the separate cluster": ["O 0.676 -2.477 -1.333", "Sc -0.095 -1.773 0.285", "O -0.111 -2.988 1.796", "O -2.043 -0.980 -0.039", "N 0.978 0.025 0.777", "Sc 0.235 1.814 -0.232", "O 0.861 1.651 -2.075", "O -1.761 1.523 -0.193", "O 0.796 3.400 0.752", "H 1.103 -3.301 -1.598", "H 0.309 -3.852 1.901", "H -2.039 0.060 -0.121", "H -2.617 -1.335 -0.735", "H 1.970 -0.083 0.538", "H 1.646 2.041 -2.483", "H -2.345 2.032 0.388", "H 0.958 0.181 1.791", "H 1.479 4.062 0.579"], "the reactants' complex": ["O -0.678 3.298 2.297", "Sc 0.050 1.917 1.129", "O 1.892 1.802 0.339", "O 0.764 0.621 2.744", "N -1.225 0.246 0.599", "Sc -0.156 -1.537 -0.178", "O 1.002 -1.577 1.484", "O -1.442 -2.966 0.248", "O 1.325 -0.223 -1.243", "Cl -0.282 1.391 -3.425", "O -0.587 2.901 -0.747", "O 1.097 -3.065 -1.306", "O -1.259 -1.249 -2.145", "H -0.271 4.036 2.769", "H 2.665 1.655 0.902", "H 0.896 -0.321 2.346", "H 0.189 0.523 3.518", "H -1.942 0.526 -0.077", "H 1.212 -2.388 1.966", "H -2.000 -3.463 -0.365", "H 0.964 0.252 -2.025", "H 1.665 0.518 -0.648", "H -1.742 -0.072 1.426", "H -0.497 2.427 -1.617", "H -1.461 3.321 -0.761", "H 2.020 -2.842 -1.505", "H 1.106 -3.981 -0.985", "H -1.082 -0.403 -2.629", "H -2.224 -1.344 -2.112"], "saddle 1": ["O -2.372 0.470 -0.736", "Sc -1.281 -1.140 -0.151", "O -1.814 -2.530 -1.433", "O 0.188 -2.502 0.907", "N 0.493 -0.356 -1.234", "Sc 1.403 1.444 -0.466", "O 2.115 2.553 -1.956", "O 0.799 1.904 1.421", "O -0.575 2.275 -1.008", "Cl 2.854 -0.996 1.008", "O -0.942 0.009 1.746", "O 3.512 1.814 0.264", "O -2.831 -2.042 1.251", "H -2.912 0.405 -1.537", "H -2.412 -3.280 -1.324", "H 1.081 -2.080 1.005", "H 0.347 -3.353 0.469", "H 0.174 -0.167 -2.190", "H 1.498 2.840 -2.644", "H -0.263 0.769 1.689", "H -1.353 1.615 -0.898", "H -0.828 3.088 -0.545", "H 1.195 -1.096 -1.317", "H -0.691 -0.517 2.520", "H 1.460 1.889 2.128", "H 4.157 2.021 -0.431", "H 3.787 0.955 0.654", "H -3.201 -1.486 1.955", "H -3.586 -2.505 0.854"], "intermediate 1": ["O -0.614 2.208 0.558", "Sc -0.006 0.590 1.642", "O -1.584 -0.622 1.054", "O 1.399 1.504 2.747", "N 1.288 -0.173 0.009", "Sc 0.621 -0.403 -2.053", "O 1.453 -2.118 -2.561", "O 0.561 -1.276 2.894", "O -1.117 -1.465 -1.260", "Cl 2.429 1.064 -2.968", "O -0.485 -0.393 -4.056", "O -1.419 1.036 3.419", "O -0.679 1.392 -1.851", "H -0.151 3.051 0.664", "H -2.061 -1.231 1.632", "H 1.733 1.243 3.615", "H 0.363 -2.144 2.510", "H 2.125 0.418 -0.008", "H 2.217 -2.224 -3.143", "H 1.476 -1.334 3.211", "H -1.360 -1.180 -0.280", "H -1.058 -2.432 -1.269", "H 1.627 -1.090 0.319", "H -0.561 -1.241 -4.521", "H -1.366 0.012 -4.096", "H -1.239 1.840 3.931", "H -2.373 1.048 3.240", "H -0.554 2.121 -2.476", "H -0.664 1.801 -0.904"], "saddle 2": ["O 0.010 -1.127 -3.165", "Sc 0.131 0.029 -1.562", "O 0.555 1.978 -0.491", "O 2.017 -0.513 -0.490", "N -0.559 -1.603 -0.236", "Sc -0.470 -0.193 2.226", "O 1.343 -1.016 1.999", "O -2.202 0.548 1.075", "O 0.186 1.714 2.041", "Cl -0.871 -0.131 4.621", "O -1.769 0.783 -1.463", "O -1.545 -2.116 2.045", "O 1.458 1.258 -2.947", "H 0.276 -0.858 -4.055", "H -0.017 2.701 -0.790", "H 2.733 0.139 -0.511", "H -2.087 0.655 0.058", "H -1.362 -1.908 -0.796", "H 0.138 -2.346 -0.349", "H 1.841 -0.714 0.488", "H 1.000 1.953 2.506", "H 0.423 1.926 0.520", "H 2.044 -0.711 2.594", "H -2.548 1.397 1.393", "H -2.445 0.297 -1.958", "H -1.151 -2.044 1.016", "H -1.119 -2.874 2.472", "H 2.042 1.934 -2.570", "H 1.950 0.842 -3.672"], "the products' complex": ["O -1.018 2.208 0.230", "Sc -1.378 0.971 -1.530", "O -2.033 -0.537 -0.366", "O 1.660 -0.675 -0.178", "N -1.747 -0.366 -3.383", "Sc 1.509 -0.397 1.988", "O 0.600 0.937 -1.883", "O 0.933 1.517 1.688", "O 3.460 -0.156 2.202", "Cl 1.013 -0.574 4.436", "O -2.636 2.282 -2.307", "O 1.853 -2.664 1.892", "O -0.593 -1.085 1.691", "H -1.763 2.451 0.799", "H -2.493 -1.317 -0.706", "H 1.599 -1.566 -0.553", "H 1.262 -0.029 -0.862", "H -1.492 0.109 -4.254", "H 1.137 1.734 -1.996", "H 1.591 2.224 1.746", "H 4.082 -0.135 1.461", "H -0.230 1.947 0.850", "H -1.203 -1.233 -3.356", "H -2.744 3.182 -1.970", "H 1.102 -3.237 2.117", "H -2.728 -0.641 -3.480", "H 2.609 -3.014 2.391", "H -1.178 -1.057 2.462", "H -1.172 -0.879 0.873"]}, "run_times": ["search by a learned potential (OrbMol-v2) plus a model of solvation (29 atoms): 659 s on 32 vCPUs (AMD EPYC).", "convergence of saddles, with the descents to their ends, by B3LYP-D4 in C-PCM water, in PySCF, 4 runs (29 atoms): 959 to 1,917 s each on 16 vCPUs (AMD EPYC, Intel Xeon).", "relaxation of the lowest candidates by B3LYP-D4 in C-PCM water, in PySCF, 5 runs (29 atoms): 449 to 949 s each on 16 vCPUs (AMD EPYC, Intel Xeon).", "search by a learned potential (OrbMol-v2) plus a model of solvation, 11 runs (11 to 29 atoms): 44 to 1,151 s each on 16 vCPUs (AMD EPYC, Intel Xeon).", "vibrations by B3LYP-D4 in C-PCM water, in PySCF, 7 runs (29 atoms): 855 to 1,641 s each on 32 vCPUs (AMD EPYC, Intel Xeon).", "def2-TZVPD single points in PySCF, in four functionals in SMD water, and in ωB97M-V also in C-PCM and a vacuum, 9 runs (29 atoms): 819 to 1,644 s each on 8 vCPUs (AMD EPYC, Intel Xeon).", "relaxation of the lowest candidates by B3LYP-D4 in C-PCM water, in PySCF (18 atoms): 319 s on 8 vCPUs (AMD EPYC).", "vibrations by B3LYP-D4 in C-PCM water, in PySCF (18 atoms): 409 s on 16 vCPUs (AMD EPYC).", "relaxation of the lowest candidates by B3LYP-D4 in C-PCM water, in PySCF, 4 runs (2 to 11 atoms): 16 to 324 s each on 4 vCPUs (AMD EPYC, Intel Xeon).", "vibrations by B3LYP-D4 in C-PCM water, in PySCF, 4 runs (2 to 11 atoms): 7 to 174 s each on 4 vCPUs (AMD EPYC).", "search by a learned potential (OrbMol-v2) plus a model of solvation, 2 runs (2 to 9 atoms): 9 to 188 s each on 4 vCPUs (AMD EPYC).", "def2-TZVPD single points in PySCF, in four functionals in SMD water, and in ωB97M-V also in C-PCM and a vacuum, 5 runs (2 to 18 atoms): 9 to 588 s each on 4 vCPUs (AMD EPYC)."]}